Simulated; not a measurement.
{"formula": "BaCaAg2In2", "space_group": "P-3m1", "property": "orbital make-up of the electronic states", "method": {"name": "r²SCAN, with Löwdin's projections of the states", "program": "our DFT code", "known_error": "In our tests on 61 crystals, our DFT code and VASP agreed within 0.05 eV on a centre and 1 point on a share nine times in ten, but another choice of orbitals often changes a share by 10 to 60% of itself, and typically moves a centre by 0.1 eV, or by 0.3 for an early metal's d and 0.7 for a metal's p."}, "notes": ["Our DFT code projects the states on free atoms' orbitals, made orthogonal by Löwdin's method, and our own script averages over energy, so counts and shares are approximate.", "A shell's centre is the mean energy of the middle 80% of its filled states, over all its element's atoms, and its marks are the means around their 10% and 90% points. Its count includes its share of the bonds, so a formally empty shell has one too.", "Energies are from the Fermi level, and states are counted down to −12 eV, or −17 for Ba 5p, In 5s and In 5p. A shell may have gaps between its marks, so its centre is a mean and needn't be a level. Weight in a distant band can pull a mark far out, and the centre too.", "Densities of states are of both spins, and are converged to about 5%, except beside narrow peaks and in dips. Those at the Fermi level are averaged over about 0.1 eV, so beside a steep edge they take in its tail.", "The rest of the states lies in shells that aren't named, such as most elements' outer s, or in no orbital, as between the atoms. Most metals' empty p shells aren't projected on, so their neighbours' counts and shares take in part of that weight.", "The empty d shells of Ba and Ca are projected on for the shares, and not for the counts.", "The d shells of Ba and Ca are wide enough to take in part of the neighbours' states, so their weight at the Fermi level can be too high.", "These states are calculated without spin–orbit coupling, which would split Ba 5p and In 5p."], "values": {"filled_shells": {"Ba 5p": {"electrons_per_atom": 6.0, "centre_eV": -14.1, "lower_mark_eV": -14.2, "upper_mark_eV": -14.0}, "Ag 4d": {"electrons_per_atom": 9.8, "centre_eV": -4.84, "lower_mark_eV": -5.3, "upper_mark_eV": -4.3}, "In 5s": {"electrons_per_atom": 1.6, "centre_eV": -5.36, "lower_mark_eV": -6.9, "upper_mark_eV": -2.0}, "In 5p": {"electrons_per_atom": 2.9, "centre_eV": -1.56, "lower_mark_eV": -4.7, "upper_mark_eV": -0.2}}, "states_at_the_fermi_level_per_eV_per_atom": 0.85, "mean_states_per_eV_per_atom_in_ranges_from_the_fermi_level": {"−1.5 to 0 eV": 0.5, "−0.3 to 0 eV": 0.75, "0 to 0.3 eV": 0.7, "0 to 1.5 eV": 0.5}, "shares_at_the_fermi_level_percent": {"In 5p": 59, "Ba 5d": 17, "Ca 3d": 13, "Ag 4d": 3, "In 5s": 1, "the rest": 8}, "states_at_the_fermi_level_per_eV_per_atom_of_its_element": {"Ba 5d": 0.84, "Ca 3d": 0.67, "Ag 4d": 0.076, "In 5s": 0.03, "In 5p": 1.49}}, "structure": {"cell": {"a": 4.939, "c": 8.115}, "sites": [["Ba", "1a", 0, 0, 0], ["Ca", "1b", 0, 0, 0.5], ["Ag", "2d", "1/3", "2/3", 0.3136], ["In", "2d", "1/3", "2/3", 0.6975]], "relaxed_in": "r²SCAN", "starting_structure": "a calculated one from the Alexandria database"}, "ground_state": {"method": "r²SCAN", "program": "our DFT code", "energy_above_hull_meV_per_atom": 38, "magnetic_order": "none"}, "notes_on_the_results": {"notes": ["Within 1.5 eV of the Fermi level the density of states, per eV and atom and averaged over about 0.1 eV, is highest (0.85) at the Fermi level. It stays above half of that from −0.78 to +0.38 eV. Within 1.5 eV of the Fermi level it is lowest (0.29) at −1.20 eV."]}, "run_times": {"this_property": ["Our DFT code, r²SCAN single point with density of states, 2 runs (6 atoms, 320 k-points, 1,800-point k-mesh for the density of states): 12 to 13 s each on 16 vCPUs (AMD EPYC).", "Of these, the runs added for the analysis of the shells (methods run: r²SCAN) used 3.5 vCPU-minutes.", "Of these, the runs added for the analysis of the Fermi level (methods run: r²SCAN) used 3.2 vCPU-minutes.", "A calculation may also rest on runs that weren't added for it."]}}